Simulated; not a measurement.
{"material": "amorphous HfO₂ on SiGe₃", "family": "amorphous insulators on silicon, germanium and other cubic channels", "design": {"channel": "SiGe3", "host": "Hf", "guest": null, "share": 0.4, "nitrogen": 0}, "what": "one periodic stack of amorphous HfO₂ and SiGe₃(001), with two interfaces", "formula": "Hf39Ge64O94Si24", "method": "A stack is periodic, with two abrupt interfaces on SiGe₃(001), and has no native oxide, interlayer, hydrogen or fixed charge. The insulator has just enough extra anions to take the electrons of the faces' cut bonds. The channel is an unstrained, ordered cell of eight atoms, and not a random alloy. The insulator was melted and quenched between the faces by the learned potential PET-MAD, with every mass set to 25 u, under restraints that keep the channel whole, its back bonds free of anions, the anions apart and the film unpolarised. Then r²SCAN relaxed it for up to about eight steps at one k-point, with the channel's inner planes held, and lined up the two sides by the potentials at their atoms. The insulator's edges are medians over 6 cells of the glass alone, which PET-MAD quenched and r²SCAN relaxed. They are from PBE0 with 1/ε∞ of exact exchange, in one snapshot of PET-MAD's zero-point and 300 K vibrations. The channel's edges are HSE06's at r²SCAN's lattice, with the valence edge raised as spin–orbit coupling raises r²SCAN's. The code is our DFT code, but for the channel's lattice and spin–orbit shift and the glass's ε∞, which are VASP's.", "check_against_measurements": {"summary": "This method failed its check, against internal photoemission from one group on 12 channels and photoemission from seven groups on silicon. Between channels, a change in the insulator's conduction edge over the channel's valence edge was 0.68 eV off (root mean square), where 0.5 was allowed and predicting no change gives 0.70. A change of insulator was 0.69 eV off for electrons, against 0.64, and 0.87 for holes, against 0.92. Without silica, both were about twice as far off as predicting no change. Against internal photoemission, the conduction edges of insulators other than silica lay 0.5 eV too low on silicon, on average, and 0.5 eV too high on germanium. Barriers for holes were 0.7 eV too high on average, and Al₂O₃'s and HfO₂'s on silicon 0.9 to 2.3 eV too high. Nine of the alloy channels weren't compared, SiGe among them. The channel's gap, which the barrier for electrons subtracts, is unchecked, as are the density, the permittivity and the bonds.", "properties": {}}, "caveats": ["The potential feels no long-range field, and it sets where the ions near the interface end up, and so the interface's dipole. Melting eight pairs again in r²SCAN moved their mean barriers by up to 0.7 eV, and the standard errors leave that out.", "A stack has a gap if r²SCAN gives it over 0.3 eV at its one k-point. The others are averaged in, and the mean is unsound if they are the majority.", "By our own rule, a cell is partly crystallised if its cations' strongest Bragg peak is over half a perfect crystal's. Glassy ones have 0.15 to 0.4 of it, and some lie between.", "The hybrid's gaps of these glasses can miss those of real films by about 2 eV either way. Silica's is 9.9 eV against a measured 8.9 (Afanas'ev and Stesmans, 2000)."], "this_stack": {"electron_barrier_ev": 2.244, "hole_barrier_ev": 3.171, "r2scan_gap_at_one_k_point_ev": 1.117}, "mean_of_all_stacks": {"electron_barrier_ev": 2.486, "hole_barrier_ev": 2.929, "percent_with_a_gap": 100.0}, "partly_crystallised": false, "strongest_bragg_peak_of_the_cations": 0.201, "mean_atom_of_the_channel_faces": {"bonds_to_insulator_anions": 2.0, "bonds_to_insulator_cations": 0.0, "bonds_along_the_face": 0.0, "share_with_under_four_bonds": 0.0}, "largest_force_left_ev_angstrom": 0.042, "quench_ps": 13.8, "structure_from_learned_potential": {"lattice_angstrom": [[11.229, 0.0, 0.0], [0.0, 11.229, 0.0], [0.0, 0.0, 30.246]], "sites_fractional": [["Ge", 0.044, 0.0178, 0.4708], ["Ge", 0.2475, 0.2412, 0.4652], ["Ge", 0.0592, 0.5293, 0.4708], ["Ge", 0.2578, 0.743, 0.4618], ["Ge", 0.5458, 0.0248, 0.4645], ["Ge", 0.748, 0.2441, 0.4583], ["Ge", 0.5345, 0.5373, 0.4564], ["Ge", 0.7549, 0.7356, 0.4604], ["Ge", 0.3872, 0.1247, 0.4198], ["Ge", 0.3825, 0.6301, 0.4121], ["Ge", 0.8927, 0.1211, 0.4205], ["Ge", 0.8958, 0.6165, 0.4199], ["Si", 0.1408, 0.3816, 0.4189], ["Si", 0.1372, 0.8795, 0.4188], ["Si", 0.6322, 0.38, 0.415], ["Si", 0.6431, 0.88, 0.4171], ["Si", 0.2565, 0.0025, 0.3731], ["Si", 0.2549, 0.502, 0.3708], ["Si", 0.7603, 0.0052, 0.3724], ["Si", 0.7586, 0.5017, 0.3722], ["Ge", 0.0074, 0.2575, 0.3737], ["Ge", 0.0072, 0.7563, 0.3733], ["Ge", 0.5028, 0.2557, 0.3717], ["Ge", 0.5093, 0.7621, 0.3708], ["Ge", 0.1264, 0.1236, 0.3248], ["Ge", 0.3736, 0.3764, 0.3248], ["Ge", 0.1264, 0.6236, 0.3248], ["Ge", 0.3736, 0.8764, 0.3248], ["Ge", 0.6264, 0.1236, 0.3248], ["Ge", 0.8736, 0.3764, 0.3248], ["Ge", 0.6264, 0.6236, 0.3248], ["Ge", 0.8736, 0.8764, 0.3248], ["Ge", 0.0014, 0.9986, 0.2774], ["Ge", 0.2486, 0.2514, 0.2774], ["Ge", 0.0014, 0.4986, 0.2774], ["Ge", 0.2486, 0.7514, 0.2774], ["Ge", 0.5014, 0.9986, 0.2774], ["Ge", 0.7486, 0.2514, 0.2774], ["Ge", 0.5014, 0.4986, 0.2774], ["Ge", 0.7486, 0.7514, 0.2774], ["Ge", 0.3736, 0.1236, 0.231], ["Ge", 0.3736, 0.6236, 0.231], ["Ge", 0.8736, 0.1236, 0.231], ["Ge", 0.8736, 0.6236, 0.231], ["Si", 0.1264, 0.3764, 0.231], ["Si", 0.1264, 0.8764, 0.231], ["Si", 0.6264, 0.3764, 0.231], ["Si", 0.6264, 0.8764, 0.231], ["Si", 0.2486, 0.9986, 0.1856], ["Si", 0.2486, 0.4986, 0.1856], ["Si", 0.7486, 0.9986, 0.1856], ["Si", 0.7486, 0.4986, 0.1856], ["Ge", 0.0014, 0.2514, 0.1856], ["Ge", 0.0014, 0.7514, 0.1856], ["Ge", 0.5014, 0.2514, 0.1856], ["Ge", 0.5014, 0.7514, 0.1856], ["Ge", 0.1264, 0.1236, 0.1392], ["Ge", 0.3736, 0.3764, 0.1392], ["Ge", 0.1264, 0.6236, 0.1392], ["Ge", 0.3736, 0.8764, 0.1392], ["Ge", 0.6264, 0.1236, 0.1392], ["Ge", 0.8736, 0.3764, 0.1392], ["Ge", 0.6264, 0.6236, 0.1392], ["Ge", 0.8736, 0.8764, 0.1392], ["Ge", 0.995, 0.0003, 0.0873], ["Ge", 0.2454, 0.2543, 0.0913], ["Ge", 0.9986, 0.5018, 0.0956], ["Ge", 0.2444, 0.7525, 0.0894], ["Ge", 0.4999, 0.0036, 0.0938], ["Ge", 0.7427, 0.2497, 0.0882], ["Ge", 0.4955, 0.5013, 0.0874], ["Ge", 0.7437, 0.7566, 0.0909], ["Ge", 0.3701, 0.1212, 0.0478], ["Ge", 0.3573, 0.6201, 0.0393], ["Ge", 0.8564, 0.1151, 0.0376], ["Ge", 0.8694, 0.6182, 0.0503], ["Si", 0.1124, 0.3792, 0.049], ["Si", 0.1212, 0.8761, 0.0407], ["Si", 0.6158, 0.373, 0.0397], ["Si", 0.6149, 0.8842, 0.0455], ["Si", 0.2614, 0.9937, 0.0005], ["Si", 0.207, 0.5049, 0.9974], ["Si", 0.7026, 0.014, 0.9909], ["Si", 0.7654, 0.4838, 0.0038], ["Ge", 0.9672, 0.2779, 0.0012], ["Ge", 0.007, 0.7187, 0.9995], ["Ge", 0.4951, 0.2253, 0.9912], ["Ge", 0.462, 0.7865, 0.0007], ["Hf", 0.4965, 0.6675, 0.732], ["Hf", 0.4232, 0.3942, 0.5467], ["Hf", 0.4801, 0.8415, 0.8294], ["O", 0.4884, 0.3336, 0.7006], ["O", 0.1965, 0.9538, 0.7639], ["O", 0.6511, 0.7045, 0.7784], ["O", 0.6632, 0.1232, 0.4811], ["O", 0.6472, 0.9032, 0.8425], ["O", 0.5323, 0.8596, 0.598], ["O", 0.3952, 0.2997, 0.8273], ["O", 0.6, 0.417, 0.8549], ["O", 0.7233, 0.2827, 0.6853], ["O", 0.2617, 0.3262, 0.6673], ["Hf", 0.2064, 0.9782, 0.8479], ["Hf", 0.4066, 0.2567, 0.7531], ["Hf", 0.0119, 0.79, 0.8874], ["Hf", 0.7697, 0.1686, 0.6406], ["O", 0.3474, 0.817, 0.4996], ["O", 0.149, 0.1313, 0.4867], ["O", 0.7887, 0.383, 0.7731], ["Hf", 0.9711, 0.2012, 0.8594], ["O", 0.9438, 0.1159, 0.6351], ["Hf", 0.7656, 0.7599, 0.8288], ["O", 0.2885, 0.5018, 0.8422], ["Hf", 0.7578, 0.031, 0.8773], ["O", 0.1291, 0.9158, 0.9008], ["O", 0.9811, 0.9899, 0.7282], ["O", 0.0815, 0.4669, 0.7042], ["Hf", 0.6479, 0.3881, 0.7287], ["O", 0.083, 0.9297, 0.6222], ["O", 0.2479, 0.1894, 0.7791], ["O", 0.5392, 0.2697, 0.5334], ["O", 0.1749, 0.6132, 0.6536], ["O", 0.6195, 0.1607, 0.8704], ["Hf", 0.086, 0.1292, 0.7531], ["Hf", 0.7627, 0.6926, 0.7251], ["Hf", 0.4112, 0.4125, 0.6477], ["O", 0.7817, 0.3239, 0.6002], ["O", 0.3526, 0.0367, 0.5842], ["O", 0.9615, 0.2046, 0.5511], ["O", 0.4002, 0.1071, 0.7143], ["Hf", 0.2153, 0.666, 0.8219], ["O", 0.1119, 0.6056, 0.98], ["O", 0.0632, 0.0702, 0.8238], ["O", 0.5829, 0.2622, 0.7764], ["O", 0.3047, 0.473, 0.5915], ["Hf", 0.243, 0.5653, 0.721], ["O", 0.9011, 0.6452, 0.8503], ["O", 0.4872, 0.6737, 0.8478], ["O", 0.1371, 0.6763, 0.7595], ["O", 0.7183, 0.5796, 0.9687], ["Hf", 0.6741, 0.8554, 0.6364], ["Hf", 0.4684, 0.5102, 0.8275], ["O", 0.2824, 0.4075, 0.7559], ["O", 0.1639, 0.6392, 0.4923], ["O", 0.8942, 0.1083, 0.9058], ["O", 0.9026, 0.5804, 0.7337], ["O", 0.4584, 0.5189, 0.5063], ["O", 0.1135, 0.6348, 0.8811], ["O", 0.7313, 0.9397, 0.9449], ["O", 0.1631, 0.1369, 0.6923], ["O", 0.7004, 0.6905, 0.8841], ["Hf", 0.9618, 0.4104, 0.7536], ["O", 0.4034, 0.5566, 0.6884], ["O", 0.4655, 0.8507, 0.764], ["O", 0.4181, 0.2309, 0.9367], ["O", 0.5425, 0.4526, 0.6045], ["O", 0.2718, 0.7598, 0.5883], ["O", 0.1646, 0.1816, 0.6081], ["Hf", 0.4398, 0.174, 0.8721], ["Hf", 0.8516, 0.7196, 0.5708], ["O", 0.2533, 0.4113, 0.9606], ["O", 0.3, 0.8157, 0.8398], ["O", 0.8133, 0.3424, 0.4964], ["Hf", 0.5131, 0.1275, 0.5677], ["O", 0.3563, 0.8973, 0.9804], ["O", 0.8145, 0.5352, 0.5624], ["O", 0.009, 0.6697, 0.6008], ["O", 0.8382, 0.8791, 0.6021], ["O", 0.4065, 0.0109, 0.8474], ["O", 0.2947, 0.3127, 0.5135], ["O", 0.5332, 0.5018, 0.7666], ["O", 0.3065, 0.9508, 0.6615], ["O", 0.6479, 0.0882, 0.6043], ["O", 0.0397, 0.261, 0.9503], ["O", 0.6108, 0.1193, 0.9766], ["O", 0.4261, 0.2405, 0.6136], ["Hf", 0.1428, 0.5473, 0.5836], ["O", 0.042, 0.4788, 0.5274], ["O", 0.7054, 0.6865, 0.6087], ["Hf", 0.7058, 0.2981, 0.8282], ["O", 0.8667, 0.7947, 0.7711], ["O", 0.0595, 0.793, 0.691], ["Hf", 0.0463, 0.0736, 0.5778], ["Hf", 0.9886, 0.6121, 0.6714], ["O", 0.8175, 0.1457, 0.8276], ["Hf", 0.3429, 0.9352, 0.7273], ["O", 0.6382, 0.6408, 0.4777], ["Hf", 0.9001, 0.3671, 0.5515], ["Hf", 0.206, 0.8033, 0.6467], ["Hf", 0.7173, 0.5, 0.6166], ["Hf", 0.9363, 0.9324, 0.6638], ["O", 0.8254, 0.7744, 0.5101], ["O", 0.9821, 0.2622, 0.7144], ["O", 0.3178, 0.7615, 0.7027], ["O", 0.0836, 0.8166, 0.8243], ["Hf", 0.2082, 0.2508, 0.9335], ["O", 0.8611, 0.3903, 0.9832], ["O", 0.11, 0.3399, 0.8756], ["O", 0.0542, 0.4147, 0.6099], ["O", 0.027, 0.9645, 0.525], ["O", 0.2142, 0.0992, 0.9691], ["O", 0.5001, 0.9945, 0.5198], ["O", 0.7632, 0.9968, 0.671], ["Hf", 0.0393, 0.8345, 0.7592], ["Hf", 0.7161, 0.7409, 0.9419], ["O", 0.8656, 0.882, 0.8654], ["O", 0.6088, 0.7787, 0.6929], ["Hf", 0.3909, 0.8722, 0.5605], ["O", 0.8713, 0.3628, 0.8592], ["O", 0.6567, 0.5535, 0.699], ["Hf", 0.2103, 0.3464, 0.8162], ["O", 0.2493, 0.152, 0.8783], ["O", 0.3523, 0.632, 0.7746], ["O", 0.5446, 0.7614, 0.9526], ["O", 0.9247, 0.7507, 0.9484], ["O", 0.8612, 0.5093, 0.6531], ["Hf", 0.3046, 0.1297, 0.6456], ["O", 0.0393, 0.2771, 0.7937], ["Hf", 0.0893, 0.2903, 0.6604], ["O", 0.8504, 0.7651, 0.6748], ["O", 0.0694, 0.4905, 0.8054], ["Hf", 0.9939, 0.5006, 0.864]]}, "structure_after_r2scan": {"lattice_angstrom": [[11.229, 0.0, 0.0], [0.0, 11.229, 0.0], [0.0, 0.0, 30.246]], "sites_fractional": [["Ge", 0.0428, 0.0162, 0.4689], ["Ge", 0.2431, 0.2415, 0.4632], ["Ge", 0.0535, 0.5245, 0.4695], ["Ge", 0.2534, 0.7392, 0.4603], ["Ge", 0.5417, 0.0216, 0.4647], ["Ge", 0.7437, 0.2388, 0.4577], ["Ge", 0.5319, 0.534, 0.4559], ["Ge", 0.7517, 0.7329, 0.4599], ["Ge", 0.3858, 0.1236, 0.4204], ["Ge", 0.3808, 0.6269, 0.4117], ["Ge", 0.8895, 0.1188, 0.4203], ["Ge", 0.8921, 0.6149, 0.4198], ["Si", 0.1375, 0.3798, 0.4177], ["Si", 0.1365, 0.8782, 0.4182], ["Si", 0.6305, 0.377, 0.4154], ["Si", 0.6407, 0.8786, 0.4179], ["Si", 0.256, 0.0022, 0.3725], ["Si", 0.2531, 0.5005, 0.3699], ["Si", 0.7578, 0.0031, 0.3721], ["Si", 0.7567, 0.4996, 0.3719], ["Ge", 0.005, 0.2551, 0.3728], ["Ge", 0.0058, 0.7543, 0.3727], ["Ge", 0.5014, 0.2541, 0.3713], ["Ge", 0.5084, 0.7606, 0.3706], ["Ge", 0.1264, 0.1236, 0.3248], ["Ge", 0.3736, 0.3764, 0.3248], ["Ge", 0.1264, 0.6236, 0.3248], ["Ge", 0.3736, 0.8764, 0.3248], ["Ge", 0.6264, 0.1236, 0.3248], ["Ge", 0.8736, 0.3764, 0.3248], ["Ge", 0.6264, 0.6236, 0.3248], ["Ge", 0.8736, 0.8764, 0.3248], ["Ge", 0.0014, 0.9986, 0.2774], ["Ge", 0.2486, 0.2514, 0.2774], ["Ge", 0.0014, 0.4986, 0.2774], ["Ge", 0.2486, 0.7514, 0.2774], ["Ge", 0.5014, 0.9986, 0.2774], ["Ge", 0.7486, 0.2514, 0.2774], ["Ge", 0.5014, 0.4986, 0.2774], ["Ge", 0.7486, 0.7514, 0.2774], ["Ge", 0.3736, 0.1236, 0.231], ["Ge", 0.3736, 0.6236, 0.231], ["Ge", 0.8736, 0.1236, 0.231], ["Ge", 0.8736, 0.6236, 0.231], ["Si", 0.1264, 0.3764, 0.231], ["Si", 0.1264, 0.8764, 0.231], ["Si", 0.6264, 0.3764, 0.231], ["Si", 0.6264, 0.8764, 0.231], ["Si", 0.2486, 0.9986, 0.1856], ["Si", 0.2486, 0.4986, 0.1856], ["Si", 0.7486, 0.9986, 0.1856], ["Si", 0.7486, 0.4986, 0.1856], ["Ge", 0.0014, 0.2514, 0.1856], ["Ge", 0.0014, 0.7514, 0.1856], ["Ge", 0.5014, 0.2514, 0.1856], ["Ge", 0.5014, 0.7514, 0.1856], ["Ge", 0.1264, 0.1236, 0.1392], ["Ge", 0.3736, 0.3764, 0.1392], ["Ge", 0.1264, 0.6236, 0.1392], ["Ge", 0.3736, 0.8764, 0.1392], ["Ge", 0.6264, 0.1236, 0.1392], ["Ge", 0.8736, 0.3764, 0.1392], ["Ge", 0.6264, 0.6236, 0.1392], ["Ge", 0.8736, 0.8764, 0.1392], ["Ge", 0.9941, 0.9989, 0.0878], ["Ge", 0.2456, 0.2536, 0.0921], ["Ge", 0.9987, 0.5014, 0.0962], ["Ge", 0.2442, 0.75, 0.0895], ["Ge", 0.4995, 0.0043, 0.0942], ["Ge", 0.7415, 0.2477, 0.0884], ["Ge", 0.4946, 0.5006, 0.0878], ["Ge", 0.7439, 0.7554, 0.0917], ["Ge", 0.3659, 0.1185, 0.048], ["Ge", 0.3558, 0.6162, 0.0389], ["Ge", 0.8545, 0.1117, 0.0377], ["Ge", 0.8662, 0.615, 0.0509], ["Si", 0.112, 0.3769, 0.05], ["Si", 0.1182, 0.872, 0.0412], ["Si", 0.613, 0.3704, 0.0401], ["Si", 0.6132, 0.8805, 0.0465], ["Si", 0.2592, 0.9875, 0.0016], ["Si", 0.2038, 0.5005, 0.998], ["Si", 0.6992, 0.0087, 0.9923], ["Si", 0.7639, 0.4793, 0.0046], ["Ge", 0.9657, 0.2754, 0.0039], ["Ge", 0.0043, 0.7139, 0.0007], ["Ge", 0.4931, 0.2195, 0.9923], ["Ge", 0.4612, 0.7831, 0.0023], ["Hf", 0.4857, 0.6511, 0.7331], ["Hf", 0.4134, 0.3949, 0.5456], ["Hf", 0.4709, 0.8281, 0.8306], ["O", 0.4739, 0.3229, 0.7027], ["O", 0.1865, 0.9409, 0.764], ["O", 0.6405, 0.6928, 0.7807], ["O", 0.6581, 0.1204, 0.4816], ["O", 0.6378, 0.8927, 0.8436], ["O", 0.5269, 0.8518, 0.5987], ["O", 0.3869, 0.2885, 0.8282], ["O", 0.5907, 0.401, 0.8569], ["O", 0.7071, 0.2778, 0.6832], ["O", 0.2473, 0.3182, 0.6665], ["Hf", 0.2001, 0.9689, 0.8474], ["Hf", 0.3965, 0.2416, 0.7546], ["Hf", 0.0055, 0.7801, 0.8879], ["Hf", 0.7595, 0.16, 0.6402], ["O", 0.3399, 0.8077, 0.5006], ["O", 0.1423, 0.1339, 0.4845], ["O", 0.7778, 0.368, 0.7733], ["Hf", 0.9614, 0.1888, 0.8595], ["O", 0.9344, 0.1077, 0.6363], ["Hf", 0.7569, 0.7495, 0.8303], ["O", 0.2769, 0.4884, 0.8427], ["Hf", 0.7487, 0.0193, 0.8784], ["O", 0.1239, 0.905, 0.9002], ["O", 0.9705, 0.9785, 0.729], ["O", 0.0667, 0.4543, 0.7045], ["Hf", 0.6352, 0.3753, 0.73], ["O", 0.0716, 0.9189, 0.6228], ["O", 0.2388, 0.1725, 0.7813], ["O", 0.5201, 0.2629, 0.5328], ["O", 0.1623, 0.6, 0.6541], ["O", 0.6108, 0.1484, 0.8713], ["Hf", 0.0755, 0.117, 0.7536], ["Hf", 0.7505, 0.6823, 0.7271], ["Hf", 0.4005, 0.3975, 0.648], ["O", 0.7767, 0.3149, 0.5996], ["O", 0.3438, 0.0256, 0.585], ["O", 0.9503, 0.1919, 0.5519], ["O", 0.3897, 0.0926, 0.7157], ["Hf", 0.205, 0.6534, 0.8216], ["O", 0.1088, 0.6018, 0.9808], ["O", 0.0536, 0.0572, 0.8242], ["O", 0.5736, 0.2474, 0.7773], ["O", 0.2941, 0.4625, 0.5921], ["Hf", 0.2311, 0.5489, 0.7213], ["O", 0.8899, 0.6325, 0.8515], ["O", 0.4721, 0.6599, 0.8486], ["O", 0.1244, 0.6621, 0.7592], ["O", 0.7186, 0.573, 0.9684], ["Hf", 0.666, 0.8385, 0.638], ["Hf", 0.4585, 0.4942, 0.8302], ["O", 0.2674, 0.3911, 0.7566], ["O", 0.1552, 0.6367, 0.4891], ["O", 0.8863, 0.0978, 0.9065], ["O", 0.8888, 0.5676, 0.7346], ["O", 0.4567, 0.5187, 0.5065], ["O", 0.104, 0.6237, 0.8812], ["O", 0.7261, 0.9336, 0.9463], ["O", 0.1529, 0.1277, 0.6931], ["O", 0.6888, 0.6822, 0.8852], ["Hf", 0.9506, 0.3984, 0.7548], ["O", 0.3913, 0.542, 0.6893], ["O", 0.4542, 0.8353, 0.7653], ["O", 0.4135, 0.2232, 0.9377], ["O", 0.5312, 0.4416, 0.6047], ["O", 0.2665, 0.7528, 0.5898], ["O", 0.1551, 0.168, 0.6084], ["Hf", 0.4315, 0.1628, 0.8734], ["Hf", 0.8429, 0.708, 0.5708], ["O", 0.2466, 0.4067, 0.9605], ["O", 0.2896, 0.8049, 0.8385], ["O", 0.8102, 0.3354, 0.4961], ["Hf", 0.5021, 0.1212, 0.5677], ["O", 0.3566, 0.8938, 0.9815], ["O", 0.8069, 0.5241, 0.562], ["O", 0.9989, 0.6578, 0.6018], ["O", 0.8314, 0.8661, 0.6029], ["O", 0.3986, 0.999, 0.8486], ["O", 0.2833, 0.3203, 0.511], ["O", 0.5204, 0.4871, 0.7693], ["O", 0.2928, 0.939, 0.6627], ["O", 0.6447, 0.0883, 0.6001], ["O", 0.0364, 0.2506, 0.9531], ["O", 0.6074, 0.1135, 0.9773], ["O", 0.4203, 0.2251, 0.6175], ["Hf", 0.1311, 0.5334, 0.5849], ["O", 0.0354, 0.474, 0.5267], ["O", 0.6965, 0.6735, 0.6086], ["Hf", 0.6968, 0.2844, 0.8291], ["O", 0.8568, 0.7831, 0.7721], ["O", 0.0458, 0.7816, 0.6911], ["Hf", 0.0366, 0.0618, 0.5781], ["Hf", 0.9755, 0.6016, 0.6728], ["O", 0.8085, 0.1319, 0.8282], ["Hf", 0.3333, 0.9202, 0.728], ["O", 0.633, 0.64, 0.4768], ["Hf", 0.8966, 0.3571, 0.5512], ["Hf", 0.1946, 0.7912, 0.6472], ["Hf", 0.7082, 0.4859, 0.6149], ["Hf", 0.9247, 0.9225, 0.6642], ["O", 0.8205, 0.7663, 0.5106], ["O", 0.9699, 0.2499, 0.7153], ["O", 0.3046, 0.7488, 0.7029], ["O", 0.073, 0.8031, 0.8241], ["Hf", 0.2021, 0.2434, 0.9347], ["O", 0.8615, 0.3871, 0.9843], ["O", 0.098, 0.328, 0.8767], ["O", 0.0408, 0.3996, 0.6091], ["O", 0.0281, 0.9603, 0.5231], ["O", 0.212, 0.0902, 0.969], ["O", 0.4921, 0.9887, 0.5196], ["O", 0.7503, 0.9875, 0.6697], ["Hf", 0.029, 0.8218, 0.7595], ["Hf", 0.7117, 0.7339, 0.9425], ["O", 0.8574, 0.871, 0.8667], ["O", 0.5967, 0.7662, 0.6944], ["Hf", 0.385, 0.8628, 0.5609], ["O", 0.8612, 0.3504, 0.859], ["O", 0.6426, 0.5434, 0.7033], ["Hf", 0.2006, 0.332, 0.8176], ["O", 0.2413, 0.1452, 0.8787], ["O", 0.3386, 0.6167, 0.7743], ["O", 0.5413, 0.7539, 0.9539], ["O", 0.9213, 0.7453, 0.9495], ["O", 0.8464, 0.5025, 0.6537], ["Hf", 0.2941, 0.1161, 0.6461], ["O", 0.03, 0.2641, 0.794], ["Hf", 0.0756, 0.276, 0.6606], ["O", 0.8357, 0.7564, 0.6764], ["O", 0.0568, 0.4773, 0.8066], ["Hf", 0.9838, 0.4889, 0.8654]]}, "definitions": "The barrier for holes is the channel's valence edge less the insulator's, and that for electrons is the insulator's conduction edge less the channel's. By our own rule, the glass's valence edge passes over one filled level for every 20 anions, which in oxides usually puts it 0.2 to 0.7 eV under the highest, and with nitrogen can put it further. Its conduction edge passes over up to as many empty levels that are spread over fewer than ten atoms.", "run_times": ["r²SCAN and HSE06 on the channel's crystal in our DFT code (8 atoms): 227 s on 16 vCPUs (AMD EPYC).", "melt, quench and vibrations of the glass with PET-MAD, 6 runs (99 atoms): 858 to 1,550 s each on 4 vCPUs (AMD EPYC, Intel Xeon).", "r²SCAN relaxation of the glass in our DFT code, 6 runs (99 atoms): 121 to 575 s each on 16 vCPUs (AMD EPYC, Intel Xeon).", "levels of the glass in our DFT code, once with HSE06 and twice with dielectric-dependent PBE0, 6 runs (99 atoms): 457 to 883 s each on 16 vCPUs (AMD EPYC, Intel Xeon).", "melt and quench of the insulator on the channel with PET-MAD, 10 runs (221 atoms): 556 to 1,309 s each on 16 vCPUs (AMD EPYC, Intel Xeon).", "r²SCAN relaxation of the stack in our DFT code, 10 runs (221 atoms): 280 to 416 s each on 16 vCPUs (AMD EPYC, Intel Xeon)."]}